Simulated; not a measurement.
{"formula": "Ba2BN2F", "space_group": "Pnma", "property": "large polarons", "method": {"name": "r²SCAN, by Fröhlich's model and Feynman's solution of it, from the band masses, the Born charges and the vibrations at Γ", "program": "dft", "known_error": "In our tests on six simple semiconductors and halides, the electrons' coupling lay within 20% of the value that follows from measurements in five (listed by Devreese, arXiv:cond-mat/0004497) and was half of it in CuCl (whose measured phonon we took from memory), and holes, edges of d or f bands and compounds of Pb, Bi or Po weren't tested."}, "notes": ["Masses are in electron masses, at the polar phonons' energy from each band edge, and α is the Fröhlich coupling. The model leaves out short-range forces, which can trap a carrier whatever its α.", "Here k is in the reciprocal vectors of the cell that is given.", "The remaining notes are on the crystal's structure and ground state.", "The gap in r²SCAN is typically 20 to 30% too narrow, by our tests."], "caution": "Some of these results are doubtful; see the notes after them.", "values": {"electron_frohlich_coupling": 3.48, "electron_polaron_binding_meV": 155, "electron_polaron_mass_m_e": 2.1, "hole_frohlich_coupling": 4.77, "hole_polaron_binding_meV": 219, "hole_polaron_mass_m_e": null, "mean_longitudinal_polar_phonon_meV": 42}, "structure": {"cell": {"a": 10.607, "b": 4.192, "c": 10.536}, "sites": [["Ba", "4c", 0.0287, 0.25, 0.1654], ["Ba", "4c", 0.1777, 0.25, 0.5144], ["B", "4c", 0.2226, 0.25, 0.8299], ["N", "4c", 0.1422, 0.25, 0.9293], ["N", "4c", 0.3111, 0.25, 0.7397], ["F", "4c", 0.4495, 0.25, 0.0949]], "relaxed_in": "r²SCAN", "starting_structure": "a guess, made by putting other elements into another crystal's structure, and relaxing or resizing it with learned potentials"}, "ground_state": {"method": "r²SCAN", "program": "dft", "energy_above_hull_meV_per_atom": 0, "magnetic_order": "none"}, "notes_on_the_results": {"notes": ["ε∞ is 3.63 and ε₀ is 12.9, and 1/ε∞ − 1/ε₀, as a mean over directions, is 0.198. The longitudinal polar modes that screen most lie at about 40 meV.", "Electrons, at Γ: the conductivity mass is 0.88, and α uses ⟨√m⟩² = 0.94. Summed over the polar modes, α is 3.48, and with a mean phonon of 43 meV the length √(ħ/2mω) is 9.8 Å. The polaron is bound by 155 meV, and its mass is 2.1. Another valley at the zone-boundary point k = (0, 0.5, 0.5), 0.09 eV further from the gap, is left out.", "Holes, at Γ: the conductivity mass is 1.5, and α uses ⟨√m⟩² = 1.8. Summed over the polar modes, α is 4.77, and with a mean phonon of 43 meV the length √(ħ/2mω) is 7.1 Å. The polaron is bound by 219 meV, and its mass is 8.6. With the band's anisotropy, the coupling is taken to add to the polaron's mass as α = 5.75 would in a round band. By direction and band, the masses run from about 1.0 to 11 or more, so one mass stands for them only roughly. The polaron's mass counts as no value, since at so strong a coupling it rises steeply with any error in α, and the carrier may trap itself. Another valley at a point near k = (0, 0.46, 0), 0.14 eV further from the gap, is left out."]}, "run_times": {"this_property": ["r²SCAN DFPT Γ-point phonons, permittivity and Born charges with their ground state (24 atoms, 32 k-points, further k-points of its own for the field's response): 66 s on 16 vCPUs (AMD EPYC).", "r²SCAN single point with band energies (24 atoms, 24 k-points, bands at 56 k-points): 11 s on 16 vCPUs (AMD EPYC).", "r²SCAN single point with band energies, 6 runs (24 atoms, 24 k-points): from 18 s (bands at 4 k-points) to 25 s (bands at 11 k-points) on 4 vCPUs (Intel Xeon), summing to 2.0 min.", "Together these used 29 vCPU-minutes."]}}